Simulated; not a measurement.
{"formula": "C36H26Cl2N2O8", "space_group": "P-1", "property": "band gap", "method": {"name": "HSE06, without phonons or spin–orbit coupling, but for the values that name the coupling", "program": "dft", "known_error": ""}, "notes": ["Coordinates of k are in the reciprocal axes of the conventional cell."], "caution": "The crystal's structure or ground state is in some doubt; see the notes after the results.", "structure": {"cell": {"a": 7.457, "b": 10.586, "c": 11.125, "alpha": 115.91, "beta": 91.58, "gamma": 110.35}, "sites": [["C", "2i", 0.0539, 0.068, 0.3041], ["C", "2i", -0.0055, 0.8644, 0.7657], ["C", "2i", 0.0508, 0.4351, 0.5761], ["C", "2i", 0.0804, 0.3539, 0.6531], ["C", "2i", 0.1424, 0.6109, 0.4844], ["C", "2i", 0.1382, 0.9541, 0.8875], ["C", "2i", 0.1982, 0.5498, 0.5601], ["C", "2i", 0.1721, 0.1741, 0.8604], ["C", "2i", 0.19, 0.8805, 0.9578], ["C", "2i", 0.2239, 0.1135, 0.9356], ["C", "2i", 0.2822, 0.731, 0.1153], ["C", "2i", 0.3136, 0.956, 0.0806], ["C", "2i", 0.3421, 0.6783, 0.1961], ["C", "2i", 0.3658, 0.8887, 0.1576], ["C", "2i", 0.4155, 0.6178, 0.6171], ["C", "2i", 0.4851, 0.7743, 0.3163], ["C", "2i", 0.5058, 0.9867, 0.2806], ["C", "2i", 0.4334, 0.0696, 0.6419], ["H", "2i", 0.0818, 0.2583, 0.2742], ["H", "2i", 0.0034, 0.1366, 0.688], ["H", "2i", 0.1657, 0.1325, 0.3968], ["H", "2i", 0.1207, 0.756, 0.9054], ["H", "2i", 0.1718, 0.6504, 0.0219], ["H", "2i", 0.255, 0.6986, 0.4716], ["H", "2i", 0.2356, 0.2943, 0.888], ["H", "2i", 0.3617, 0.5489, 0.7544], ["H", "2i", 0.333, 0.1905, 0.03], ["H", "2i", 0.3823, 0.0804, 0.131], ["H", "2i", 0.3213, -0.0087, 0.5491], ["H", "2i", 0.4314, 0.8916, 0.6861], ["H", "2i", 0.5281, 0.7271, 0.3754], ["O", "2i", -0.0364, 0.2168, 0.607], ["O", "2i", 0.2146, 0.427, 0.7599], ["O", "2i", 0.4743, 0.6244, 0.7326], ["O", "2i", 0.5316, 0.6747, 0.5612], ["N", "2i", 0.0366, 0.0834, 0.7431], ["Cl", "2i", 0.2326, 0.4842, 0.1477]], "relaxed_in": "r²SCAN+rVV10", "starting_structure": "a measured one from the Crystallography Open Database"}, "values": {"band_gap_eV": 2.78, "gap_type": "indirect", "valence_top_at": "zone-boundary point k = (0.5, 0, −0.5)", "conduction_bottom_at": "zone-boundary point k = (0.5, −0.5, 0)", "least_direct_gap_eV": 2.81, "least_direct_gap_at": "zone-boundary point k = (0.5, 0, −0.5)", "band_gap_with_spin_orbit_eV": 2.78}, "ground_state": {"method": "r²SCAN+rVV10", "program": "dft", "energy_above_hull_meV_per_atom": 240, "band_gap_eV": 2.17, "magnetic_order": "none"}, "notes_on_the_results": {"notes": ["Spin–orbit coupling doesn't change the gap in r²SCAN on this structure, and so is taken not to change HSE06's.", "The remaining notes are on the crystal's structure and ground state.", "The crystal's relaxation moved far from the starting structure.", "Its volume ends 6% smaller than in the measured structure from which it began. The calculation leaves out thermal and zero-point expansion."]}, "run_times": {"this_property": ["HSE06 single point with band energies (74 atoms, 12 k-points, bands at 6 k-points): 53 s on 32 vCPUs (Intel Xeon).", "r²SCAN single point, 2 runs (74 atoms): 10 s (18 k-points) and 70 s (64 k-points) on 16 vCPUs.", "r²SCAN single point with band energies, 3 runs (74 atoms, 18 k-points): from 24 s (bands at 15 k-points) to 36 s (bands at 54 k-points) on 16 vCPUs, summing to 87 s.", "r²SCAN+SOC single point with band energies (74 atoms, 18 k-points, with a search for the band edges over many further k-points): 29 s on 16 vCPUs (AMD EPYC).", "Together these used 81 vCPU-minutes.", "Of these, the runs added for a study of the band edges with spin–orbit coupling (methods run: r²SCAN, r²SCAN+SOC) used 52 vCPU-minutes.", "A calculation may also rest on runs that weren't added for it."]}}